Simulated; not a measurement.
{"reaction": "SiH2Et2 → SiHEt2 + H", "what": "Loss of H from diethylsilane as a radical, in the gas", "ligands": {"Et": "ethyl"}, "about": "Each species is calculated as one uncharged molecule in vacuum, in its lowest form found, whatever its form in a real solid, liquid or vapour. Molecules are chosen to fill series, and some have never been made.", "series": ["Loss of H from MH2Et2 as a radical, in the gas", "Loss of H from SiH2Z2 as a radical, in the gas", "Loss of H from SiHₙEt₄₋ₙ as a radical, in the gas"], "method": {"program": "The DFT code, in Gaussian basis sets, with all electrons and scalar relativity (X2C).", "structures": "Shapes, conformers and spins were searched with the learned potential OrbMol-v2. The lowest few of each spin were then relaxed in PBE0-D3(BJ), which also gave the harmonic vibrations. That used x2c-TZVPPall on C and H, and the energies' basis on other atoms.", "energies": "Single points on those structures, each with a search for lower electronic states, in x2c-TZVPPall (quadruple zeta from K on) with added diffuse functions, and with no counterpoise correction. Open shells are unrestricted, and so is a singlet where that lowers it. Each species has the spin that is lowest in ωB97M-V, which is the main method. ωB97M(2) is a double hybrid.", "CCSD(T)": "On restricted Hartree–Fock orbitals, in x2c-TZVPPall, plus MP2's change on going to x2c-QZVPPall with added diffuse functions. Hf to Hg instead have cc-pwCVTZ-PP and cc-pwCVQZ-PP, with core potentials. The valence is correlated, with any shells just under it, and the rest is frozen. It isn't extrapolated to a complete basis.", "thermal_terms": "An ideal gas at 1 bar, of rigid rotors with PBE0-D3(BJ)'s unscaled harmonic vibrations. The entropy of modes under about 100 cm⁻¹ is damped by Grimme's formula. Only one conformer counts, so entropies and free energies of floppy molecules are rough. All the methods share these terms, and the spin–orbit shift.", "charges_and_bond_orders": "Intrinsic charges and spin populations come from the DFT code's own form of intrinsic atomic orbitals, and bond orders are Wiberg–Mayer indices in similar orbitals.", "spin_orbit_coupling": "Only degenerate radicals' first-order lowering is counted, from their PBE0 orbitals, or for a free atom from the DFT code's built-in PBE atom."}, "check_against_measurements": "On 36 measured main-group bond enthalpies (nearly all to H, halogens or alkyls, and none of them to Ga or In), ωB97M-V is off by a mean of 10 kJ/mol (3.1%), and passes the marks that were set beforehand. Its changes between like molecules are 18% off, and 40 of the 40 clear ones have the right sign. The other methods' mean errors are PBE0-D3(BJ) 4.7% on 39, r²SCAN-D4 5.4% on 39, ωB97M(2) 3.3%, CCSD(T) 3.3% on 38. Cases that the two ωB97M functionals were probably fitted to don't count for those.", "check_of_the_search": "Of 139 random reactions that were searched again, with 2.5 times the effort and other random starts, 0 of 263 species and 2 of 32 saddles came out over 4 kJ/mol lower. The largest fall in a barrier was 41 kJ/mol (13%). The reaction enthalpies moved by a mean of 0.1 kJ/mol (0.04%). That leaves out 1 whose repeat hadn't ended.", "products_less_reactants": {"enthalpy_at_298_K_kJ_per_mol": {"ωB97M-V": 394.7, "PBE0-D3(BJ)": 369.9, "r²SCAN-D4": 371.7, "ωB97M(2)": 392.6, "CCSD(T)": 390.3}, "agreement": "The 5 values agree on its sign. They span 25 kJ/mol, or 6% of ωB97M-V's.", "its_parts_kJ_per_mol": {"ωB97M-V electronic energy": 413.1, "spin–orbit shift": 0.0, "PBE0-D3(BJ) zero-point energy": -24.2, "heating to 298 K": 5.9}, "PBE0-D3(BJ)_entropy_at_298_K_J_per_mol_K": 125, "ωB97M-V_Gibbs_energy_at_1_bar_kJ_per_mol": {"298 K": 358, "500 K": 332, "700 K": 305}, "D3(BJ)_dispersion's_part_of_PBE0's_value_kJ_per_mol": 0.7}, "the_broken_bond_in_PBE0-D3(BJ)": {"ligand": "H", "distances_Å": {"Si–H": 1.492}, "bond_order": 0.94, "relaxed_force_constant_N_per_m": 273, "ligand's_intrinsic_charge_e": -0.14, "ligand's_Bader_charge_e": -0.69, "electronic_energy_to_part_the_unrelaxed_fragments_kJ_per_mol": 388, "their_relaxation_afterwards_kJ_per_mol": {"the rest": 0, "the ligand": 0}}, "ceilings_on_the_rate": {"method": "A rough ceiling, as no path was searched: the equilibrium constant, times the rate at which the two products would rejoin if every collision of hard spheres 5 Å across did so, and at most kT/h. A barrier to rejoining, a change of spin or the need to line up makes the real rate lower, perhaps by powers of ten. It's the forward rate alone, in the high-pressure limit, so a small molecule at a reactor's pressure can be far slower, and a surface far faster. The rates aren't checked against measurements, and an error of 10 kJ/mol changes one 8-fold at 300 °C. The methods share their entropies, whose error can be tenfold too, and isn't in the spread.", "200 °C": {"log10_of_the_rate_per_s": {"ωB97M-V": -26.4, "PBE0-D3(BJ)": -23.7, "r²SCAN-D4": -23.9, "ωB97M(2)": -26.2, "CCSD(T)": -25.9}, "spread_across_methods_in_powers_of_ten": 2.7, "in_ωB97M-V": {"set_by": "the products' parting", "ΔH_kJ_per_mol": 397, "log10_of_the_prefactor_of_exp(−ΔH/RT)_per_s": 17.4}}, "300 °C": {"log10_of_the_rate_per_s": {"ωB97M-V": -18.8, "PBE0-D3(BJ)": -16.6, "r²SCAN-D4": -16.7, "ωB97M(2)": -18.6, "CCSD(T)": -18.4}, "spread_across_methods_in_powers_of_ten": 2.3, "in_ωB97M-V": {"set_by": "the products' parting", "ΔH_kJ_per_mol": 398, "log10_of_the_prefactor_of_exp(−ΔH/RT)_per_s": 17.5}}, "400 °C": {"log10_of_the_rate_per_s": {"ωB97M-V": -13.5, "PBE0-D3(BJ)": -11.5, "r²SCAN-D4": -11.7, "ωB97M(2)": -13.3, "CCSD(T)": -13.1}, "spread_across_methods_in_powers_of_ten": 1.9, "in_ωB97M-V": {"set_by": "the products' parting", "ΔH_kJ_per_mol": 399, "log10_of_the_prefactor_of_exp(−ΔH/RT)_per_s": 17.5}}}, "species": [{"species": "SiH2Et2", "name": "diethylsilane", "formula": "C4H12Si", "spin": "singlet", "starts_relaxed": {"by the learned potential": 32, "by DFT, until clearly higher": 3}, "in_PBE0-D3(BJ)": {"bonds_to_the_centre": [{"ligand": "H", "count": 2, "distances_Å": {"Si–H": 1.492}, "bond_order": 0.94, "relaxed_force_constant_N_per_m": 273, "ligand's_intrinsic_charge_e": -0.14}, {"ligand": "Et", "count": 2, "distances_Å": {"Si–C": 1.879}, "bond_order": 0.91, "relaxed_force_constant_N_per_m": 277, "ligand's_intrinsic_charge_e": -0.26}], "angles_degrees": {"C–Si–C": [112], "C–Si–H": [109], "H–Si–H": [108]}, "centre's_charge_e": {"intrinsic": 0.81, "Bader": 2.75}, "dipole_moment_D": 0.83, "highest_filled_level_eV": -8.05, "orbital_gap_eV": 7.86, "zero_point_energy_kJ_per_mol": 388.2, "entropy_at_298_K_J_per_mol_K": 361, "strongest_harmonic_infrared_bands_[cm⁻¹,km/mol]": [[842, 180], [984, 83], [2182, 277], [3041, 86], [3111, 122]], "atoms_Å": "Si 0.000 0.000 0.000; H -0.472 1.310 -0.538; H 0.207 -0.922 -1.155; C 1.517 1.147 2.127; C 1.631 0.249 0.899; H 1.134 2.136 1.864; H 0.836 0.725 2.870; H 2.483 1.289 2.616; H 2.024 -0.733 1.180; H 2.350 0.665 0.187; C -0.906 -2.041 1.776; C -1.312 -0.716 1.138; H -1.696 -2.442 2.415; H -0.683 -2.796 1.019; H -0.013 -1.930 2.395; H -2.233 -0.836 0.560; H -1.541 0.025 1.911"}}, {"species": "SiHEt2", "name": "diethylhydridosilicon", "formula": "C4H11Si", "spin": "doublet", "⟨S²⟩_in_ωB97M-V": 0.751, "starts_relaxed": {"by the learned potential": 32, "by DFT, until clearly higher": 3}, "in_PBE0-D3(BJ)": {"bonds_to_the_centre": [{"ligand": "H", "count": 1, "distances_Å": {"Si–H": 1.497}, "bond_order": 0.94, "relaxed_force_constant_N_per_m": 263, "ligand's_intrinsic_charge_e": -0.13}, {"ligand": "Et", "count": 2, "distances_Å": {"Si–C": 1.886}, "bond_order": 0.93, "relaxed_force_constant_N_per_m": 263, "ligand's_intrinsic_charge_e": -0.25}], "angles_degrees": {"C–Si–C": [112], "C–Si–H": [110]}, "centre's_charge_e": {"intrinsic": 0.63, "Bader": 2.04}, "centre's_intrinsic_spin_population": 0.93, "dipole_moment_D": 0.98, "highest_filled_level_eV": -5.47, "orbital_gap_eV": 3.69, "zero_point_energy_kJ_per_mol": 364.0, "entropy_at_298_K_J_per_mol_K": 371, "strongest_harmonic_infrared_bands_[cm⁻¹,km/mol]": [[706, 55], [794, 94], [2147, 148], [3039, 67], [3108, 56]], "atoms_Å": "Si 0.000 0.000 0.000; H 0.724 1.303 0.135; C -2.695 -0.946 -0.262; C -1.849 0.320 -0.184; H -2.412 -1.561 -1.118; H -2.577 -1.562 0.633; H -3.758 -0.714 -0.359; H -2.163 0.936 0.668; H -2.003 0.941 -1.071; C -0.152 -0.526 2.803; C 0.377 -1.096 1.487; H 0.096 -1.174 3.648; H -1.238 -0.417 2.784; H 0.271 0.459 3.009; H 1.461 -1.235 1.539; H -0.044 -2.089 1.306"}}, {"species": "H", "name": "hydrogen atom", "formula": "H", "smiles": "[H]", "spin": "doublet", "⟨S²⟩_in_ωB97M-V": 0.75}], "run_times": ["search over shapes, conformers and spins, with the learned potential OrbMol-v2, 2 runs (16 to 17 atoms): 32 to 33 s each on 4 vCPUs (AMD EPYC).", "PBE0-D3(BJ) relaxations and vibrations, in the DFT code (17 atoms): 66 s on 8 vCPUs (AMD EPYC).", "single points in four functionals, with PBE0's charges and bond orders, in the DFT code (17 atoms): 53 s on 8 vCPUs (AMD EPYC).", "PBE0-D3(BJ) relaxations and vibrations, in the DFT code, 2 runs (1 to 16 atoms): 4 to 171 s each on 4 vCPUs (AMD EPYC, Intel Xeon).", "single points in four functionals, with PBE0's charges and bond orders, in the DFT code, 2 runs (1 to 16 atoms): 7 to 67 s each on 4 vCPUs (AMD EPYC, Intel Xeon).", "CCSD(T) in a triple-zeta basis, and MP2 in a quadruple-zeta one, in the DFT code, 2 runs (16 to 17 atoms): 63 to 166 s each on 16 vCPUs (AMD EPYC).", "CCSD(T) in a triple-zeta basis, and MP2 in a quadruple-zeta one, in the DFT code (1 atoms): 2 s on 4 vCPUs (AMD EPYC).", "PBE0-D3(BJ) single points of the two unrelaxed fragments, in the DFT code (16 atoms): 8 s on 4 vCPUs (AMD EPYC)."]}